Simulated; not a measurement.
{"formula": "BaBi2Se4", "space_group": "Cmcm", "property": "effective masses", "method": {"name": "r²SCAN+rVV10 without spin–orbit coupling or phonons, as the bare bands' conductivity masses, averaged over each edge's carriers at 300 K", "program": "The DFT code and BoltzTraP2 26.3.1", "known_error": "In our tests on two lead chalcogenides, of whose gaps spin–orbit coupling takes much, masses without it were about four times the measured ones or more."}, "notes": ["A carrier's mass is the harmonic mean over directions.", "The distance to the next band is the least at one k-point, among the states within 0.1 eV of the edge.", "Coordinates of k are in the reciprocal axes of the conventional cell.", "The remaining notes are on the crystal's structure and ground state.", "The ground state's two gaps alone don't show whether spin–orbit coupling has inverted the bands.", "Without spin–orbit coupling, the gap in r²SCAN+rVV10 of a compound of Pb, Bi or Po can be far wider than the real one, as it is in PbTe and Bi₂Te₃.", "With spin–orbit coupling a gap in r²SCAN+rVV10 is usually too narrow, unless the bands are inverted, so it needn't be nearer the real one than the gap without."], "caution": "Some of these results are doubtful; see the notes after them.", "values": {"electron_mass_mₑ": 0.23, "electron_masses_by_direction_mₑ": {"along a": 0.13, "along b": 0.28, "along c": 0.7}, "electron_density_of_states_mass_mₑ": 0.27, "effective_density_of_conduction_states_at_300_K_per_cm3": 3.6e+18, "conduction_bottom_at": "zone-boundary point k = (0, 1, 0)", "distance_to_the_next_conduction_band_eV": 0.14, "hole_mass_mₑ": 0.79, "hole_masses_by_direction_mₑ": {"along c": 0.46, "along a": 0.99, "along b": 1.7}, "hole_density_of_states_mass_mₑ": 1.3, "effective_density_of_valence_states_at_300_K_per_cm3": 3.9e+19, "valence_top_at": "zone-boundary point k = (0, 1, 0)", "distance_to_the_next_valence_band_eV": 0.08}, "structure": {"cell": {"a": 4.261, "b": 13.914, "c": 14.407}, "sites": [["Ba", "4c", 0, 0.1114, 0.25], ["Bi", "8f", 0, 0.3655, 0.0689], ["Se", "4a", 0, 0, 0], ["Se", "4c", 0, 0.4427, 0.25], ["Se", "8f", 0, 0.2687, 0.6146]], "relaxed_in": "r²SCAN+rVV10", "starting_structure": "a calculated one from the Alexandria database"}, "ground_state": {"method": "r²SCAN+rVV10", "program": "dft", "energy_above_hull_meV_per_atom": 39, "magnetic_order": "none"}, "notes_on_the_results": {"notes": ["Spin–orbit coupling, which is left out, takes much of HSE06's gap, so the real masses may be far from these, and even several times lighter.", "Spin–orbit coupling may invert these bands, which would make these masses false.", "The remaining notes are on the crystal's structure and ground state.", "The crystal lies 39 meV per atom above another structure of this formula, one built by analogy with a form of BaBi₂S₄, in space group P-6."]}, "run_times": {"this_property": ["r²SCAN+rVV10 single point with band energies, 6 runs (14 atoms, 80 k-points): from 15 s (bands at 40 k-points) to 37 s (bands at 320 k-points) on 16 vCPUs (AMD EPYC), summing to 3.0 min.", "BoltzTraP2, band interpolation and Boltzmann transport (14 atoms, 6 bands, 718 irreducible k-points): 21 s on 4 vCPUs (Intel Xeon).", "Together these used 50 vCPU-minutes."]}}